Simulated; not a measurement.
{"formula": "InNbO4", "space_group": "P2/c", "property": "band gap", "method": {"name": "HSE06, without phonons or spin–orbit coupling, but for the values that name the coupling", "program": "dft", "known_error": "In our tests on 35 oxides of early transition metals to which it gave over 4 eV, HSE06's gap was always wider than the measured one, mostly an edge of absorption, by 1.0 eV on average."}, "notes": ["HSE06's band edges were sought on its k-mesh, at points where the ground state's bands lie at or near their edges, and where its own levels pointed to a narrower gap. So a place that symmetry doesn't fix is usually taken from those bands, and is only rough.", "Coordinates of k are in the reciprocal axes of the conventional cell."], "structure": {"cell": {"a": 4.859, "b": 5.797, "c": 5.153, "beta": 91.02}, "sites": [["In", "2e", 0, 0.1812, 0.25], ["Nb", "2f", 0.5, 0.6783, 0.25], ["O", "4g", 0.2404, 0.1188, 0.5985], ["O", "4g", 0.2851, 0.3974, 0.0615]], "relaxed_in": "r²SCAN", "starting_structure": "a measured one from the Crystallography Open Database"}, "values": {"band_gap_eV": 4.81, "gap_type": "indirect", "valence_top_at": "near k = (0.31, 0, −0.26)", "conduction_bottom_at": "near k = (0.16, 0, 0.49)", "least_direct_gap_eV": 4.94, "least_direct_gap_at": "zone-boundary point k = (0, 0.5, 0)", "band_gap_with_spin_orbit_eV": 4.81}, "ground_state": {"method": "r²SCAN", "program": "dft", "energy_above_hull_meV_per_atom": 0, "band_gap_eV": 3.77, "magnetic_order": "none"}, "notes_on_the_results": {"notes": ["Spin–orbit coupling doesn't change the gap in r²SCAN on this structure, and so is taken not to change HSE06's."]}, "run_times": {"this_property": ["HSE06 single point with band energies (12 atoms, 36 k-points, bands at 7 k-points): 36 s on 16 vCPUs (Intel Xeon).", "r²SCAN+SOC single point with band energies (12 atoms, 72 k-points, with a search for the band edges): 3.0 min on 16 vCPUs (Intel Xeon).", "Together these used 57 vCPU-minutes.", "Of these, the runs added for a study of the band edges with spin–orbit coupling used 47 vCPU-minutes."]}}